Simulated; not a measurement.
{"series": "The ions of MO2Me2, in the gas", "what_changes": "the central atom, M", "about": "These values are gathered from the members' own records, and the series may have further members that aren't given here. A pair of members is compared in the methods that have both. The methods disagree on it if two put it in opposite orders, each by more than any stated margin, and it's otherwise too close to tell if one is within that margin. Signs are counted likewise. A percentage is null where the mean size is within the margin. Agreement between methods doesn't show that they're right.", "quantities": [{"quantity": "the vertical ionisation energy, in eV", "methods_and_checks": ["Single points in PySCF, in a triple-zeta basis with diffuse functions (quadruple zeta for CCSD(T)), on ωB97X-D3(BJ) structures, with a shared spin–orbit shift and, unless the value is vertical, zero-point energy. A member may never have been made. The check that follows covers only the members that are marked as within it. On 24 measured vertical ionisation energies of transition metals' compounds (d⁰ and d¹⁰ halides and oxides, metallocenes and two carbonyls), ωB97M-V is off by a mean of 0.22 eV (2.3%), which passes the limit of 5% that was set beforehand, as do its trends."], "members": [{"member": "CrO2Me2", "note": "The double hybrid lies 2.16 eV outside the other functionals' range for this value. Either side may be wrong, as where one determinant describes a species badly. In the reference determinant of CCSD(T), CrO2Me2⁺ at the neutral's structure is a mixture of spins (⟨S²⟩ is 1.12, against 0.75 for a pure doublet), which makes CCSD(T) and B2GP-PLYP-D3(BJ) less sure. Its own record has more doubts.", "ωB97M-V": 11.17, "PBE0-D3(BJ)": 10.92, "r²SCAN-D4": 10.73, "B2GP-PLYP-D3(BJ)": 13.33, "CCSD(T)": 11.35}, {"member": "WO2Me2", "note": "In the reference determinant of B2GP-PLYP-D3(BJ), WO2Me2⁺ at the neutral's structure is a mixture of spins (⟨S²⟩ is 0.91, against 0.75 for a pure doublet), which makes B2GP-PLYP-D3(BJ) less sure.", "ωB97M-V": 10.94, "PBE0-D3(BJ)": 10.71, "r²SCAN-D4": 10.62, "B2GP-PLYP-D3(BJ)": 11.26, "CCSD(T)": 11.06}], "agreement": {"margin": 0.05, "all methods": {"on_each_member's_sign": {"agree": 2, "disagree": 0}, "on_each_pair's_order": {"agree": 1, "disagree": 0}}, "PBE0-D3(BJ) against ωB97M-V": {"on_each_member's_sign": {"agree": 2, "disagree": 0}, "on_each_pair's_order": {"agree": 1, "disagree": 0}, "mean_difference": -0.24, "mean_absolute_difference_as_percent_of_the_mean_size": 2.2, "mean_absolute_difference_in_changes_between_members_as_percent_of_their_mean_size": 8.7}, "r²SCAN-D4 against ωB97M-V": {"on_each_member's_sign": {"agree": 2, "disagree": 0}, "on_each_pair's_order": {"agree": 1, "disagree": 0}, "mean_difference": -0.38, "mean_absolute_difference_as_percent_of_the_mean_size": 3.4, "mean_absolute_difference_in_changes_between_members_as_percent_of_their_mean_size": 52.2}, "B2GP-PLYP-D3(BJ) against ωB97M-V": {"on_each_member's_sign": {"agree": 2, "disagree": 0}, "on_each_pair's_order": {"agree": 1, "disagree": 0}, "mean_difference": 1.24, "mean_absolute_difference_as_percent_of_the_mean_size": 11.2, "mean_absolute_difference_in_changes_between_members_as_percent_of_their_mean_size": 800.0}, "CCSD(T) against ωB97M-V": {"on_each_member's_sign": {"agree": 2, "disagree": 0}, "on_each_pair's_order": {"agree": 1, "disagree": 0}, "mean_difference": 0.15, "mean_absolute_difference_as_percent_of_the_mean_size": 1.4, "mean_absolute_difference_in_changes_between_members_as_percent_of_their_mean_size": 26.1}}}, {"quantity": "the adiabatic ionisation energy, in eV", "methods_and_checks": ["Single points in PySCF, in a triple-zeta basis with diffuse functions (quadruple zeta for CCSD(T)), on ωB97X-D3(BJ) structures, with a shared spin–orbit shift and, unless the value is vertical, zero-point energy. A member may never have been made. Each ion has the lowest form that any start reached. Other isomers weren't searched for, and may lie lower. The check that follows covers only the members that are marked as within it. On 23 measured adiabatic ionisation energies of transition metals' compounds (small oxides, carbonyls, Cp compounds and three monofluorides), ωB97M-V is off by a mean of 0.22 eV (2.9%), which passes the limit of 5% that was set beforehand, as do its trends."], "members": [{"member": "CrO2Me2", "note": "CrO2Me2⁺ has 1 new O–C contact at a bonding distance (1.44 Å). So this value isn't comparable with an intact ion's. ωB97M-V is 0.54 eV from CCSD(T) for this value, so the main value is unsure. CCSD(T) is unsure, since its triples move it by 0.75 eV for this value. Its own record has more doubts.", "ωB97M-V": 8.04, "PBE0-D3(BJ)": 8.03, "r²SCAN-D4": 8.48, "B2GP-PLYP-D3(BJ)": 10.27, "CCSD(T)": 8.58}, {"member": "WO2Me2", "ωB97M-V": 10.6, "PBE0-D3(BJ)": 10.37, "r²SCAN-D4": 10.2, "B2GP-PLYP-D3(BJ)": 10.32, "CCSD(T)": 10.42}], "agreement": {"margin": 0.05, "all methods": {"on_each_member's_sign": {"agree": 2, "disagree": 0}, "on_each_pair's_order": {"agree": 0, "disagree": 0, "too_close_to_tell": 1}}, "PBE0-D3(BJ) against ωB97M-V": {"on_each_member's_sign": {"agree": 2, "disagree": 0}, "on_each_pair's_order": {"agree": 1, "disagree": 0}, "mean_difference": -0.12, "mean_absolute_difference_as_percent_of_the_mean_size": 1.3, "mean_absolute_difference_in_changes_between_members_as_percent_of_their_mean_size": 8.6}, "r²SCAN-D4 against ωB97M-V": {"on_each_member's_sign": {"agree": 2, "disagree": 0}, "on_each_pair's_order": {"agree": 1, "disagree": 0}, "mean_difference": 0.02, "mean_absolute_difference_as_percent_of_the_mean_size": 4.5, "mean_absolute_difference_in_changes_between_members_as_percent_of_their_mean_size": 32.8}, "B2GP-PLYP-D3(BJ) against ωB97M-V": {"on_each_member's_sign": {"agree": 2, "disagree": 0}, "on_each_pair's_order": {"agree": 0, "disagree": 0, "too_close_to_tell": 1}, "mean_difference": 0.975, "mean_absolute_difference_as_percent_of_the_mean_size": 13.5, "mean_absolute_difference_in_changes_between_members_as_percent_of_their_mean_size": 98.0}, "CCSD(T) against ωB97M-V": {"on_each_member's_sign": {"agree": 2, "disagree": 0}, "on_each_pair's_order": {"agree": 1, "disagree": 0}, "mean_difference": 0.18, "mean_absolute_difference_as_percent_of_the_mean_size": 3.9, "mean_absolute_difference_in_changes_between_members_as_percent_of_their_mean_size": 28.1}}}, {"quantity": "the adiabatic electron affinity, in eV", "methods_and_checks": ["Single points in PySCF, in a triple-zeta basis with diffuse functions (quadruple zeta for CCSD(T)), on ωB97X-D3(BJ) structures, with a shared spin–orbit shift and, unless the value is vertical, zero-point energy. A member may never have been made. Each ion has the lowest form that any start reached. Other isomers weren't searched for, and may lie lower. The check that follows covers only the members that are marked as within it. On 36 measured adiabatic electron affinities of transition metals' compounds (mostly oxides and carbonyls, with only two halides), ωB97M-V is off by a mean of 0.20 eV (9.8%), which passes the limit of 12% that was set beforehand, as do its trends."], "members": [{"member": "CrO2Me2", "note": "ωB97M-V is 0.36 eV from CCSD(T) for this value, so the main value is unsure. In the reference determinant of B2GP-PLYP-D3(BJ), CrO2Me2⁻ is a mixture of spins (⟨S²⟩ is 0.92, against 0.75 for a pure doublet), which makes B2GP-PLYP-D3(BJ) less sure.", "ωB97M-V": 2.78, "PBE0-D3(BJ)": 2.65, "r²SCAN-D4": 2.3, "B2GP-PLYP-D3(BJ)": 1.7, "CCSD(T)": 2.42}, {"member": "WO2Me2", "ωB97M-V": 1.31, "PBE0-D3(BJ)": 1.13, "r²SCAN-D4": 1.03, "B2GP-PLYP-D3(BJ)": 1.04, "CCSD(T)": 1.22}], "agreement": {"margin": 0.05, "all methods": {"on_each_member's_sign": {"agree": 2, "disagree": 0}, "on_each_pair's_order": {"agree": 1, "disagree": 0}}, "PBE0-D3(BJ) against ωB97M-V": {"on_each_member's_sign": {"agree": 2, "disagree": 0}, "on_each_pair's_order": {"agree": 1, "disagree": 0}, "mean_difference": -0.155, "mean_absolute_difference_as_percent_of_the_mean_size": 7.6, "mean_absolute_difference_in_changes_between_members_as_percent_of_their_mean_size": 3.4}, "r²SCAN-D4 against ωB97M-V": {"on_each_member's_sign": {"agree": 2, "disagree": 0}, "on_each_pair's_order": {"agree": 1, "disagree": 0}, "mean_difference": -0.38, "mean_absolute_difference_as_percent_of_the_mean_size": 18.6, "mean_absolute_difference_in_changes_between_members_as_percent_of_their_mean_size": 13.6}, "B2GP-PLYP-D3(BJ) against ωB97M-V": {"on_each_member's_sign": {"agree": 2, "disagree": 0}, "on_each_pair's_order": {"agree": 1, "disagree": 0}, "mean_difference": -0.675, "mean_absolute_difference_as_percent_of_the_mean_size": 33.0, "mean_absolute_difference_in_changes_between_members_as_percent_of_their_mean_size": 55.1}, "CCSD(T) against ωB97M-V": {"on_each_member's_sign": {"agree": 2, "disagree": 0}, "on_each_pair's_order": {"agree": 1, "disagree": 0}, "mean_difference": -0.225, "mean_absolute_difference_as_percent_of_the_mean_size": 11.0, "mean_absolute_difference_in_changes_between_members_as_percent_of_their_mean_size": 18.4}}}, {"quantity": "the peak of the total cross section for ionisation by electrons, in Å²", "methods_and_checks": ["The binary-encounter-Bethe (BEB) model, on PySCF's Hartree–Fock orbitals with its threshold moved to DFT's ionisation energy, or on G₀W₀'s levels from ωB97X-D3(BJ). Both have core potentials beyond Ne. On 1 measured peak cross section of a transition metal's compound, BEB on Hartree–Fock's levels is off by 0.30 Å² (2.0%), but that is too few to judge."], "members": [{"member": "CrO2Me2", "BEB on Hartree–Fock's levels": 10.9, "BEB on G₀W₀'s levels": 12.8}, {"member": "WO2Me2", "BEB on Hartree–Fock's levels": 12.0, "BEB on G₀W₀'s levels": 14.0}], "agreement": {"BEB on G₀W₀'s levels against BEB on Hartree–Fock's levels": {"on_each_member's_sign": {"agree": 2, "disagree": 0}, "on_each_pair's_order": {"agree": 1, "disagree": 0}, "mean_difference": 1.95, "mean_absolute_difference_as_percent_of_the_mean_size": 17.0, "mean_absolute_difference_in_changes_between_members_as_percent_of_their_mean_size": 9.1}}}, {"quantity": "the mean static electronic polarisability, in Å³", "methods_and_checks": ["ωB97M-V without its VV10 term, in PySCF, with all electrons in x2c-TZVPPall and diffuse functions. The polarisability is the electronic part alone, from the dipole in small static fields. The check that follows covers only the members that are marked as within it. On 16 measured polarisabilities (of hydrides, halides, three metallocenes and OsO4), ωB97M-V is off by a mean of 0.31 Å³ (3.6%), which passes the limit of 6% that was set beforehand, as do its trends."], "members": [{"member": "CrO2Me2", "ωB97M-V": 10.2}, {"member": "WO2Me2", "ωB97M-V": 10.5}]}]}